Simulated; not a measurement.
{"formula": "Y3IrPt2In2Sn", "space_group": "Amm2", "property": "electric field gradients and quadrupole couplings", "method": {"name": "r²SCAN", "program": "dft", "known_error": "These runs use's own PAW data, which differ from the ground state's."}, "notes": ["The gradients are for atoms at rest. Vzz is the tensor's principal value of largest size. A coupling is the size of eQVzz/h, for the isotope's tabulated quadrupole moment Q (Stone, IAEA, INDC(NDS)-0833, 2021). A site's number counts its element's sites in the structure's order.", "Spin–orbit coupling is left out, which can move the gradients at and beside Ir, Pt, In and Sn. In our tests it moved some heavy elements' by next to nothing, and Bi's in Bi₂Se₃ by over half.", "At Y1, Y2, Pt, In and Sn, a coarser mesh of k-points may change the gradient by up to a quarter, or by 0.04 × 10²¹ V/m² where it is small.", "We haven't compared a gradient at Pt with measurement, so the known error doesn't cover it."], "structure": {"cell": {"a": 3.865, "b": 13.209, "c": 7.585}, "sites": [["Y", "2a", 0, 0, 0], ["Y", "4d", 0, 0.2023, 0.3951], ["Ir", "2a", 0, 0, 0.5904], ["Pt", "4e", 0.5, 0.1661, 0.0991], ["In", "4e", 0.5, 0.1291, 0.7265], ["Sn", "2b", 0.5, 0, 0.3405]], "relaxed_in": "r²SCAN", "starting_structure": "a calculated one from the Open Quantum Materials Database"}, "values": {"sites": {"Y1": {"Vzz_1e21_V_per_m2": 1.61, "asymmetry": 0.71}, "Y2": {"Vzz_1e21_V_per_m2": 1.47, "asymmetry": 0.08}, "Ir": {"Vzz_1e21_V_per_m2": 17.9, "asymmetry": 0.03, "Vzz_axis": "along a", "isotope": "191Ir", "quadrupole_coupling_size_MHz": 354, "highest_NQR_line_MHz": 177}, "Pt": {"Vzz_1e21_V_per_m2": 39.3, "asymmetry": 0.14}, "In": {"Vzz_1e21_V_per_m2": -2.08, "asymmetry": 0.66, "isotope": "115In", "quadrupole_coupling_size_MHz": 38.8, "highest_NQR_line_MHz": 6.23}, "Sn": {"Vzz_1e21_V_per_m2": -2.0, "asymmetry": 0.18}}}, "ground_state": {"method": "r²SCAN", "program": "dft", "energy_above_hull_meV_per_atom": 1, "magnetic_order": "none"}, "notes_on_the_results": {"notes": ["By Löwdin's projections in the DFT code, Ir's d orbitals hold 8.20 electrons, and dxy + dx²−y² − (dxz + dyz)/2 − dz² is +0.07, with z along the axis of Vzz. These counts move charge from anions to cations, so they compare only between sites with like neighbours, and to about 0.03 electron. A positive imbalance makes Vzz more positive, but uneven p orbitals, which aren't counted, often outweigh it.", "The gradient at Pt is what is left of large parts that cancel.", "The gradient at Ir is less sure than the known error says."]}, "run_times": {"this_property": ["r²SCAN single point with electric field gradients (9 atoms, 2,048 k-points): 5.8 min on 4 vCPUs (Intel Xeon).", "r²SCAN single point with electric field gradients on a coarser k-mesh as a check (9 atoms, 1,040 k-points): 1.8 min on 4 vCPUs (Intel Xeon).", "r²SCAN single point (9 atoms, 480 k-points): 54 s on 4 vCPUs (AMD EPYC).", "Together these used 34 vCPU-minutes."]}}